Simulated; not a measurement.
{"formula": "Zn3BeSe4", "space_group": "I-42m", "property": "Seebeck coefficient against doping and temperature", "of": {"carriers": "electrons"}, "method": {"name": "Boltzmann equation at a constant relaxation time, on r²SCAN's bands with spin–orbit coupling", "program": "The DFT code and BoltzTraP2 26.3.1"}, "notes": ["BoltzTraP2 interpolated the bands from 133 k-points that symmetry leaves distinct, and misses further points near the edges by about 1 meV.", "Each mass is that of one parabolic band with as many electrons and the same conductivity or Seebeck coefficient.", "The values without an axis are for grains of all orientations side by side.", "While one sign of carrier conducts, the coefficient depends on how the relaxation time changes with energy, and not on its length. The second set of values has scattering in proportion to the density of states, which in doped crystals missed measurements by more, nearly always falling short, and sometimes had the wrong sign.", "Doping only moves the Fermi level in the static crystal's bands, which is crude at 10²¹ per cm³. Phonon drag and polarons are left out, and whether the crystal can be so doped or so heated isn't calculated.", "The remaining notes are on the crystal's structure and ground state.", "The gap in r²SCAN is typically 20 to 30% too narrow, by our tests."], "caution": "Some of these results are doubtful; see the notes after them.", "structure": {"cell": {"a": 5.542, "c": 11.049}, "sites": [["Zn", "2a", 0, 0, 0], ["Zn", "4d", 0, 0.5, 0.25], ["Be", "2b", 0, 0, 0.5], ["Se", "8i", 0.2342, 0.2342, 0.3815]], "relaxed_in": "r²SCAN", "starting_structure": "a calculated one from the Alexandria database"}, "values": {"net_doping_per_cm3": [1e+18, 1e+19, 1e+20, 1e+21], "seebeck_coefficient_microvolt_per_K": {"300 K": [-262, -99, -26, null], "600 K": [-352, -168, -52, null], "900 K": [-408, -218, -82, null]}, "seebeck_coefficient_with_scattering_by_density_of_states_microvolt_per_K": {"300 K": [-213, -64, -7, null], "600 K": [-298, -120, -16, null], "900 K": [-349, -162, -27, null]}, "seebeck_coefficient_by_axis_microvolt_per_K": {"a": {"300 K": [-262, -99, -26, null], "600 K": [-352, -169, -53, null], "900 K": [-408, -219, -82, null]}, "c": {"300 K": [-262, -99, -26, null], "600 K": [-351, -168, -52, null], "900 K": [-407, -218, -80, null]}}, "conductivity_over_relaxation_time_1e18_per_ohm_m_s": {"300 K": [0.17, 1.6, 12, null], "600 K": [0.16, 1.5, 12, null], "900 K": [0.15, 1.4, 11, null]}, "conductivity_over_relaxation_time_by_axis_1e18_per_ohm_m_s": {"a": {"300 K": [0.17, 1.6, 12, null], "600 K": [0.16, 1.5, 12, null], "900 K": [0.15, 1.4, 12, null]}, "c": {"300 K": [0.16, 1.5, 11, null], "600 K": [0.15, 1.4, 11, null], "900 K": [0.14, 1.3, 11, null]}}, "fermi_level_above_the_conduction_band_bottom_eV": {"300 K": [-0.01, 0.1, 0.4, null], "600 K": [-0.08, 0.07, 0.39, null], "900 K": [-0.17, 0.03, 0.37, null]}, "conductivity_mass_in_electron_masses": {"300 K": [0.17, 0.18, 0.24, null], "600 K": [0.18, 0.19, 0.24, null], "900 K": [0.19, 0.2, 0.25, null]}, "seebeck_mass_in_electron_masses": {"300 K": [0.16, 0.16, 0.19, null], "600 K": [0.17, 0.17, 0.19, null], "900 K": [0.17, 0.17, 0.2, null]}, "highest_power_factor_over_relaxation_time_1e10_W_per_m_K2_s": {"300 K": 1.6, "600 K": 4.4, "900 K": 8.2}, "doping_at_that_power_factor_per_cm3": {"300 K": 6e+18, "600 K": 2e+19, "900 K": 2e+20}, "seebeck_coefficient_at_that_power_factor_microvolt_per_K": {"300 K": -133, "600 K": -137, "900 K": -70}, "with_a_coefficient_of_at_least_100_microvolt_per_K": {"highest_power_factor_over_relaxation_time_1e10_W_per_m_K2_s": {"900 K": 7.9}, "doping_at_that_power_factor_per_cm3": {"900 K": 3e+19}, "seebeck_coefficient_at_that_power_factor_microvolt_per_K": {"900 K": -133}}, "gap_of_these_bands_eV": 2.34}, "ground_state": {"method": "r²SCAN", "program": "dft", "energy_above_hull_meV_per_atom": 10, "magnetic_order": "none"}, "notes_on_the_results": {"notes": ["The bands have a gap of 2.34 eV, against a gap of 2.47 eV without spin–orbit coupling.", "Within 0.3 eV of their bottom, the conduction bands have minima at Γ (one valley).", "A null Seebeck coefficient at one doping is where the Fermi level would lie over 0.5 eV beyond the gap, which wasn't calculated.", "The highest power factor is sought among the dopings of 10¹⁷ to 10²¹ per cm³ that give the coefficient the carriers' own sign, and leave the Fermi level within 0.5 eV of the gap. At 900 K it is still rising at one of those limits. At 900 K its coefficient is under 100 μV/K in size, so the carriers' own conduction of heat would leave a poor thermoelectric."], "on_the_method": {"known_error": "In our only tests with gaps over 1 eV in r²SCAN, on three oxides and TiCoSb, whose gaps reach 2.2 eV, it fell short of all 14 measured coefficients, typically by a third."}}, "run_times": {"this_property": ["r²SCAN+SOC single point with band energies, 3 runs (8 atoms, 75 k-points): from 15 s (bands at 30 k-points) to 35 s (bands at 78 k-points) on 16 vCPUs (AMD EPYC), summing to 70 s.", "r²SCAN+SOC single point with band energies (8 atoms, 75 k-points, bands at 3 k-points): 27 s on 4 vCPUs (AMD EPYC).", "BoltzTraP2, band interpolation and Boltzmann transport (8 atoms, 12 bands, 133 irreducible k-points): 10 s on 4 vCPUs (Intel Xeon).", "BoltzTraP2, band interpolation and search for valleys (8 atoms, 12 bands, 133 irreducible k-points): 8 s on 4 vCPUs (Intel Xeon).", "Together these used 22 vCPU-minutes."]}}